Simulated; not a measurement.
{"formula": "AuSeO3", "space_group": "P-1", "property": "Bader charges", "method": {"name": "r²SCAN+rVV10, with Bader's analysis of the density", "program": "our DFT code", "known_error": "In our tests on over 100 crystals, our DFT code's and VASP's mean charges of an element differed by 0.01 e in the median, and by about 0.3 e at most, in perchlorates, where our DFT code's match a calculation with all the electrons."}, "notes": ["Sites are numbered by element in the order of the structure's list, and are given only where an element's atoms differ by 0.05 e or more.", "A Bader charge is not an oxidation state: in a salt it's usually smaller, and in an alloy it also counts how the atoms share the space.", "Our own script averages the atoms' charges, and gives any maximum of the density on a bond between two like atoms of a non-metal or metalloid to those atoms.", "The values leave out spin–orbit coupling."], "caution": "The crystal's structure or ground state is in some doubt; see the notes after the results.", "structure": {"cell": {"a": 4.79, "b": 5.74, "c": 6.713, "alpha": 106.17, "beta": 94.4, "gamma": 111.46}, "sites": [["Au", "1a", 0, 0, 0], ["Au", "1e", 0.5, 0.5, 0], ["Se", "2i", 0.1206, 0.7297, 0.3563], ["O", "2i", 0.1236, 0.9951, 0.2928], ["O", "2i", 0.168, 0.5441, 0.8304], ["O", "2i", 0.4398, 0.6863, 0.2819]], "relaxed_in": "r²SCAN+rVV10", "starting_structure": "a calculated one from the Alexandria database"}, "values": {"mean_charges_e": {"Au": 0.89, "Se": 2.09, "O": -0.99}, "charges_of_unlike_sites_e": {"Au1": 0.56, "Au2": 1.23, "O1": -1.03, "O2": -0.97, "O3": -0.98}, "mean_basin_volumes_Å3": {"Au": 20.8, "Se": 15.8, "O": 14.7}}, "ground_state": {"method": "r²SCAN+rVV10", "program": "our DFT code", "energy_above_hull_meV_per_atom": 68, "magnetic_order": "none"}, "repeats": [{"of": "Bader's analysis", "report": ["The program critic2 divided VASP's r²SCAN+rVV10 density of our DFT code's structure among the atoms by Bader's method.", "Bader charges, in e, as each element's mean: Au +0.87, Se +2.03 and O −0.97.", "Where an element's atoms differ, their charges by site are: Au1 +0.54, Au2 +1.20, O1 −1.00, O2 −0.94 and O3 −0.96."]}], "notes_on_the_results": {"notes": ["The remaining notes are on the crystal's structure and ground state.", "Another structure of this formula, one from Alexandria in space group P-1 too but with its atoms arranged differently, lies 35 meV per atom below the crystal.", "In r²SCAN+rVV10, a gap as narrow as this crystal's is often half the real one, or less."]}, "run_times": {"this_property": ["Our DFT code, r²SCAN+rVV10 single point with Bader charges (10 atoms, 280 k-points): 12 s on 16 vCPUs (AMD EPYC)."]}}